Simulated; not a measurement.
{"formula": "Rb3K2TlBr6", "space_group": "C2/m", "property": "refractive index and optical absorption", "method": {"name": "r²SCAN+rVV10 by independent particles, moved to HSE06's gap, without excitons, local fields, phonons or spin–orbit coupling", "program": "dft", "known_error": "In our tests on 54 crystals with direct gaps over 1.2 eV, it missed the refractive index measured below the gap by 3% on average, while Abbe numbers were about a quarter too high, and absorption near the edge was often only half the measured."}, "notes": ["If p, d or f levels of Tl form a band edge, spin–orbit coupling mixes them, which can shrink the spread between polarisations.", "The onsets share the error of HSE06's gap. In our tests on ten halides of Tl or Pb, HSE06 without spin–orbit coupling missed the measured gap by 0.3 eV on average, either way.", "In our tests on five halides of Tl or Pb, HSE06's gap with the coupling was 0.4 to 1.0 eV narrower than the measured one.", "Coordinates of k are in the reciprocal axes of the conventional cell.", "The remaining notes are on the crystal's structure and ground state.", "Without spin–orbit coupling, the gap in r²SCAN+rVV10 of a halide of Tl or Pb is typically about 10% too narrow.", "With spin–orbit coupling a gap in r²SCAN+rVV10 is usually too narrow, so it needn't be nearer the real one than the gap without."], "caution": "Some of these results are doubtful; see the notes after them.", "values": {"refractive_index_at_long_wavelengths": 1.7, "electronic_permittivity": 2.9, "refractive_index_at_589_nm": 1.74, "birefringence_at_long_wavelengths": 0.006, "birefringence_at_589_nm": 0.006, "abbe_number": 28, "onset_of_direct_absorption_at_1_per_μm_eV": 4.75, "onset_above_band_gap_eV": 0.0, "onset_of_direct_absorption_at_10_per_μm_eV": 5.33, "direct_absorption_at_589_nm_per_μm": 0, "efficiency_of_an_ideal_solar_cell_0.5_μm_thick_by_direct_absorption_percent": 0.0}, "structure": {"cell": {"a": 20.643, "b": 4.736, "c": 9.49, "beta": 103.11}, "sites": [["Rb", "2a", 0, 0, 0], ["Rb", "4i", 0.3349, 0, 0.6655], ["K", "4i", 0.3327, 0, 0.1654], ["Tl", "2c", 0, 0, 0.5], ["Br", "4i", 0.1656, 0, 0.5928], ["Br", "4i", 0.1692, 0, 0.0774], ["Br", "4i", 0.496, 0, 0.2527]], "relaxed_in": "r²SCAN+rVV10", "starting_structure": "a calculated one from the Alexandria database"}, "ground_state": {"method": "r²SCAN+rVV10", "program": "dft", "energy_above_hull_meV_per_atom": 10, "magnetic_order": "none"}, "notes_on_the_results": {"notes": ["Every transition is moved up by 0.53 eV, which makes the least direct gap 4.75 eV, as in HSE06. That is also its band gap.", "The transition across r²SCAN+rVV10's least direct gap, at the zone-boundary point k = (1, 0, −0.5), is allowed: its Kane energy 2|p|²/m is 1.23 eV, as a mean over polarisations.", "Some polarisation reaches 1 per μm at 4.75 eV, and at 5.13 eV all of them do, a spread of 0.38 eV. The first polarisation lies at 6° from c and the last along b, 90° apart.", "Up to 12 eV, the mean ε₂, smoothed by 0.1 eV, has peaks of 4.0 at 6.4 eV, 2.9 at 7.3 eV, 3.1 at 8.3 eV and 3.2 at 10.6 eV.", "Spin–orbit coupling, which is left out, narrows the least direct gap by 0.29 eV, and may move the onsets by as much."]}, "run_times": {"this_property": ["HSE06 single point with band energies (12 atoms, 15 k-points, bands at 8 k-points): 14 s on 16 vCPUs (AMD EPYC).", "r²SCAN+rVV10 single point with independent-particle optics (12 atoms, 36 k-points, 127 bands, k·p interpolation between the k-points): 88 s on 4 vCPUs (Intel Xeon).", "r²SCAN+rVV10 single point with independent-particle optics (12 atoms, 36 k-points, 1 k-point for the optics, 36 empty bands): 52 s on 4 vCPUs (Intel Xeon).", "Together these used 13 vCPU-minutes."]}}